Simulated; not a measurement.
{"material": "A monolayer of CuScP₂Se₆, of CuInP₂S₆'s type", "series": ["Monolayers of CuInP₂S₆'s type, with X, Sc and Se: the element X changes", "Monolayers of CuInP₂S₆'s type, with Cu, X and Se: the element X changes"], "method": "Plane-wave PAW DFT in VASP, with static nuclei and a dipole correction, for a free-standing layer. It's relaxed in r²SCAN+rVV10 at 600 eV and 6×6 k-points, and everything is relaxed again in each of r²SCAN, PBEsol and LDA. The polar form's lattice is relaxed. HSE06 gives single points on the r²SCAN+rVV10 structures, at 600 eV and 6×6 k-points. Levels are generalised Kohn–Sham ones, on the mesh and the lines of symmetry, or for HSE06 on its mesh and at the main method's edges and valleys. Spin–orbit coupling is left out unless it's named, and starts with spin were tried in r²SCAN+rVV10. The layer's type of structure is assumed, and it may never have been made in that form. The polar form is tested by shaking it and relaxing it again without symmetry, in one cell. A reversal is the same in every cell, on the polar form's lattice. Its path is a climbing-image elastic band without symmetry, by way of the lowest of several forms that lie midway between the polarities. Any other of those that lies under that band's top gets a band too, and the lowest top, to within 1%, is the barrier. It's tested for a lower way beside it, by its curvatures or, if it's a midway form, by a shake. HSE06's barrier is only the highest of its energies at the summits and wells of r²SCAN+rVV10's path, and not its own saddle's. Real layers switch by nuclei and moving walls, so the barrier gives no coercive field or Curie temperature. The FFT grids are set by hand, so that compared runs share them, and VASP warns wherever one is under its accurate size.", "definitions": "The cell is hexagonal, with 10 atoms. The polar shift is the height of the mobile ion (Cu or Ag) over the middle of the chalcogens' two planes. The potential's step is the electrostatic potential in the vacuum above less that below, and so is positive where the dipole points up. An electron's vacuum level is that much higher below than above. The polarisation is the dipole per area, which is ε₀ times the step. The barrier is the top of the path over the polar form, with that form's lattice held.", "known_errors": ["Against measurements, r²SCAN+rVV10's mean absolute error, as a share of their mean, is 0.4% for lattice constants (16 values; 8% in changes between like cases, with 15 of 16 the right way; mark met); 21% for polar displacements in the types of NbOI₂ and CuInP₂S₆ (8 values, mostly too low; 33% in changes between like cases, with 5 of 5 the right way; mark missed); 5% for the metals' pairing in NbOI₂'s type (3 values, mostly too high; 16% in changes between like cases, with 3 of 3 the right way; mark met); and it's right on whether one cell is polar, antipolar or centred for 17 of 17 compounds (mark met). The marks are our own, and were set beforehand. Nearly all those measurements are of bulk crystals, and some at room temperature. They don't include the lattices of SnS, SnSe, GeS or GeSe, on which the methods differ far more.", "Polarisations and barriers weren't checked against measurements. In an early sample of these monolayers, r²SCAN+rVV10's barriers differ from the RPA's by 4.6% (4 cases, mostly above, and 8% at worst). A barrier depends steeply on the lattice. Repeats with other shakes and four times the search found no lower form, and moved the relaxed barriers by up to 0.2 meV a cell in SnS, GeSe and In₂Se₃, and 2.5 meV (0.9%) in CuInP₂S₆.", "In an early sample, Quantum ESPRESSO differs from VASP by 0.1% (2 cases, mostly below, and 0.8% at worst) in the polarisation, and 3.0% (2 cases, and 47% at worst) in the barrier. Each such percentage is the sum of the differences' sizes over the sum of the values'. A later case can differ by more than the sample's worst.", "Band edges and gaps weren't checked against measurements. These methods' gaps, HSE06's included, are usually under a free layer's quasiparticle gap."], "verdict": {"r²SCAN+rVV10": "The polar form is a local minimum.", "r²SCAN": "The polar form is a local minimum.", "PBEsol": "The polar form is a local minimum.", "LDA": "It has no polar well. When shaken it falls by 78.1 meV a cell, to a form whose shift is 0.00 Å in size. So no barrier is given.", "methods_agree_on_whether_it_has_a_stable_polar_form": "no", "lower_forms": "Another form, listed below or met on the path of reversal, lies under it by at least 125 meV a cell in r²SCAN+rVV10, 71 meV a cell in r²SCAN and 86 meV a cell in PBEsol."}, "form_relaxed_from_a_polar_start": {"r²SCAN+rVV10": {"lattice_A": [6.402], "thickness_A": 3.5, "polar_shift_A": 1.141}, "r²SCAN": {"lattice_A": [6.442], "thickness_A": 3.52, "polar_shift_A": 1.236}, "PBEsol": {"lattice_A": [6.351], "thickness_A": 3.51, "polar_shift_A": 1.139}, "LDA": {"lattice_A": [6.225], "thickness_A": 3.34, "polar_shift_A": -0.007}, "r²SCAN+rVV10_bonds_A": ["Sc: 3 Se at 2.67, 3 Se at 2.78", "Cu: 3 Se at 2.37"], "polarisation_pC_per_m": {"r²SCAN+rVV10": 4.24, "r²SCAN": 4.52, "PBEsol": 3.8, "HSE06": 4.46}, "potential's_step_V": {"r²SCAN+rVV10": 0.479, "r²SCAN": 0.51, "PBEsol": 0.429, "LDA": -0.003, "HSE06": 0.504}, "gap_eV": {"r²SCAN+rVV10": 1.678, "r²SCAN": 1.793, "PBEsol": 1.379, "PBEsol with spin–orbit coupling": 1.305, "LDA": 0.68, "HSE06": 2.425}, "valence_and_conduction_edges_against_the_vacuum_above_eV": {"r²SCAN+rVV10": [-5.729, -4.05], "r²SCAN": [-5.769, -3.976], "PBEsol": [-5.514, -4.135], "PBEsol with spin–orbit coupling": [-5.465, -4.16], "LDA": [-5.355, -4.674], "HSE06": [-6.203, -3.778]}, "their_places": {"r²SCAN+rVV10": ["Γ", "K"], "PBEsol with spin–orbit coupling": ["Γ", "K"], "HSE06": ["K", "K"]}}, "other_forms'_energies_on_that_lattice_meV_per_cell": {"with no polar shift": {"r²SCAN+rVV10": 57.91, "r²SCAN": 115.72, "PBEsol": 8.15, "LDA": 0.0, "HSE06": 52.68}, "with the mobile ion in the middle plane, moved towards the other metal": {"r²SCAN+rVV10": -36.34, "r²SCAN": 2.79, "PBEsol": -85.91}, "with the mobile ion in the middle plane, moved towards the phosphorus": {"r²SCAN+rVV10": 15.33, "r²SCAN": 60.51, "PBEsol": -29.56}, "antipolar, with alternate rows of cells reversed": {"r²SCAN+rVV10": -63.2, "r²SCAN": -71.4, "PBEsol": -60.2}}, "other_forms'_energies_on_their_own_lattices_meV_per_cell": {"with no polar shift": {"r²SCAN+rVV10": 43.38, "r²SCAN": 97.07, "PBEsol": -6.48, "LDA": 0.0}}, "reversal_with_the_lattice_held": {"barrier_meV_per_cell": {"r²SCAN+rVV10": 36.65, "r²SCAN": 72.58, "PBEsol": 13.36, "HSE06": 39.17}, "deeper_well": "In r²SCAN+rVV10 and PBEsol this path passes through a deeper well, out of which the climb is greater than the barrier.", "methods_agree_that_the_top_is_above_the_polar_form": "yes", "route": {"r²SCAN+rVV10": "By the form with the mobile ion in the middle plane, moved towards the other metal, with a top on each side of that.", "r²SCAN": "By the form with the mobile ion in the middle plane, moved towards the other metal, with a top on each side of that.", "PBEsol": "By the form with the mobile ion in the middle plane, moved towards the other metal, with a top on each side of that."}, "r²SCAN+rVV10_path": {"note": "The second half is the first one's image.", "distance_over_all_atoms_A": [0.0, 0.28, 0.63, 0.92, 1.3, 1.68], "energy_meV_per_cell": [0.0, 13.8, 36.7, 17.6, -28.7, -36.3], "polar_shift_A": [1.14, 0.89, 0.59, 0.42, 0.21, 0.0], "potential's_step_V": [0.48, 0.42, 0.3, 0.19, 0.09, 0.0], "bonds_at_the_top_A": ["Sc: 1 Se at 2.69, 1 Se at 2.70, 1 Se at 2.71, 1 Se at 2.74, 1 Se at 2.76, 1 Se at 2.77", "Cu: 2 Se at 2.43, 1 Se at 2.54, 1 Se at 2.92, 1 Se at 3.26, 1 Se at 3.28"], "largest_force_left_at_the_top_eV_per_A": 0.013}}, "other_forms_in_larger_cells": {"search": "The learned potential PET-MAD relaxed 96 shaken starts in cells of 1×1, 2×1 and 1×2, on the polar form's lattice. r²SCAN+rVV10 then roughly relaxed its lowest other forms, which can lead back to one that is listed above.", "r²SCAN+rVV10": [{"cell": "2×1", "energy_over_the_polar_form_meV_per_cell": -125.0, "space_group_within_0.1_A": "P2_1", "size_of_its_step_V": 0.0, "thickness_A": 3.88}, {"cell": "1×2", "energy_over_the_polar_form_meV_per_cell": -65.0, "space_group_within_0.1_A": "P1", "size_of_its_step_V": 0.16, "thickness_A": 3.89}]}, "r²SCAN+rVV10_structure_relaxed_from_a_polar_start": {"cell_A": [[5.5445, -3.2011, 0.0], [5.5445, 3.2011, 0.0], [0.0, 0.0, 18.0]], "fractional_positions": {"Cu": "0.3333 0.3333 0.5635", "Sc": "0.6667 0.6667 0.4918", "P": "0.0000 0.0000 0.5588; 0.0000 0.0000 0.4350", "Se": "0.9724 0.3413 0.5975; 0.6742 0.3301 0.4028; 0.6863 0.9724 0.5975; 0.9956 0.6742 0.4028; 0.3413 0.6863 0.5975; 0.3301 0.9956 0.4028"}}, "run_times": ["r²SCAN+rVV10 relaxation in VASP, 7 runs (10 atoms): 615 to 1,872 s each on 16 vCPUs (AMD EPYC, Intel Xeon).", "r²SCAN+rVV10 single point and bands in VASP (10 atoms): 310 s on 32 vCPUs (AMD EPYC).", "r²SCAN+rVV10 relaxation in VASP, 9 runs (10 to 20 atoms): 355 to 1,923 s each on 32 vCPUs (AMD EPYC, Intel Xeon).", "r²SCAN+rVV10 elastic band in VASP, 3 runs (10 atoms): 1,922 to 4,467 s each on 32 vCPUs (AMD EPYC).", "r²SCAN relaxation in VASP, 5 runs (10 atoms): 437 to 1,371 s each on 16 vCPUs (AMD EPYC, Intel Xeon).", "r²SCAN single point and bands in VASP (10 atoms): 222 s on 32 vCPUs (AMD EPYC).", "r²SCAN relaxation in VASP, 6 runs (10 to 20 atoms): 466 to 4,388 s each on 32 vCPUs (AMD EPYC, Intel Xeon).", "r²SCAN elastic band in VASP, 3 runs (10 atoms): 1,823 to 3,472 s each on 32 vCPUs (AMD EPYC).", "PBEsol relaxation in VASP, 3 runs (10 atoms): 355 to 970 s each on 8 vCPUs (AMD EPYC, Intel Xeon).", "PBEsol single point and bands in VASP (10 atoms): 158 s on 16 vCPUs (AMD EPYC).", "PBEsol single point and bands with spin–orbit coupling in VASP (10 atoms): 874 s on 32 vCPUs (Intel Xeon).", "PBEsol relaxation in VASP, 8 runs (10 atoms): 299 to 1,884 s each on 16 vCPUs (AMD EPYC, Intel Xeon).", "PBEsol elastic band in VASP, 2 runs (10 atoms): 1,820 to 2,170 s each on 32 vCPUs (AMD EPYC, Intel Xeon).", "PBEsol relaxation in VASP, 2 runs (20 atoms): 150 to 1,477 s each on 32 vCPUs (Intel Xeon).", "LDA relaxation in VASP, 4 runs (10 atoms): 79 to 1,822 s each on 8 vCPUs (AMD EPYC, Intel Xeon).", "LDA single point and bands in VASP (10 atoms): 165 s on 16 vCPUs (AMD EPYC).", "LDA relaxation in VASP, 2 runs (10 atoms): 708 to 1,842 s each on 16 vCPUs (AMD EPYC).", "HSE06 single point in VASP, 4 runs (10 atoms): 1,154 to 4,867 s each on 32 vCPUs (AMD EPYC, Intel Xeon).", "r²SCAN+rVV10 single points with spin in VASP (10 atoms): 1,140 s on 32 vCPUs (AMD EPYC).", "r²SCAN+rVV10 single points with spin in VASP (10 atoms): 499 s on 16 vCPUs (AMD EPYC).", "a search for other forms with the learned potential PET-MAD (20 atoms): 164 s on 16 vCPUs (AMD EPYC).", "r²SCAN+rVV10 single points in VASP, 2 runs (20 atoms): 319 to 454 s each on 32 vCPUs (AMD EPYC)."]}